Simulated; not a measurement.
{"formula": "MgAu2O4", "space_group": "I4_1/a", "property": "spin–orbit splittings at the band edges", "method": {"name": "r²SCAN with spin–orbit coupling", "program": "dft", "known_error": "In our tests on 11 semiconductors with no atom heavier than tellurium, r²SCAN's split-off energies were typically 5% under the measured ones (in Carrier and Wei, arXiv:cond-mat/0403409), while its gaps are usually too narrow, and its spin splittings have had only one test against measurement (Sakano et al., arXiv:1205.3005)."}, "notes": ["The bands, and so the gap, were made self-consistent with spin–orbit coupling, with no atom moved.", "The crystal has an inversion, which with time reversal keeps every level twofold, so no band's spins are split.", "The remaining notes are on the crystal's structure and ground state.", "In our tests on compounds of Rh, Ir, Pd, Pt or Au with oxygen or a halogen, the gap in r²SCAN was typically 30 to 50% narrower than HSE06's, which may itself be too wide.", "With spin–orbit coupling a gap in r²SCAN is usually too narrow, so it needn't be nearer the real one than the gap without."], "caution": "Some of these results are doubtful; see the notes after them.", "structure": {"origin_choice": 2, "cell": {"a": 5.697, "c": 10.212}, "sites": [["Mg", "4a", 0, 0.25, 0.125], ["Au", "8d", 0, 0, 0.5], ["O", "16f", 0.1852, 0.0607, 0.3351]], "relaxed_in": "r²SCAN", "starting_structure": "a guess, made by putting other elements into another crystal's structure, and relaxing or resizing it with learned potentials"}, "values": {"r²SCAN_gap_without_the_coupling_eV": 1.86, "r²SCAN_gap_with_the_coupling_eV": 1.71, "valence_top_at": "Γ", "conduction_bottom_at": "Γ", "valence_spin_splitting_meV": 0, "valence_spin_splitting_coefficient_α_eV_Å": 0, "conduction_spin_splitting_meV": 0, "conduction_spin_splitting_coefficient_α_eV_Å": 0}, "ground_state": {"method": "r²SCAN", "program": "dft", "energy_above_hull_meV_per_atom": 0, "magnetic_order": "none"}, "notes_on_the_results": {"notes": ["Without the coupling, the valence edge at Γ has three levels within 384 meV. With it, the second pair of levels there lies 115 meV lower than the first, and the third 526 meV lower. The closest fit to one threefold level has a split-off energy of 278 meV. That doesn't count as a value, since levels so far apart may be unrelated, and fit by chance.", "Without the coupling, the conduction edge isn't a threefold level that lies clear of the other bands, so it gets no split-off energy."]}, "run_times": {"this_property": ["r²SCAN+SOC single point with band energies (14 atoms, 4×4×4 k-mesh, with a search for the band edges over many further k-points): 9 s on 16 vCPUs (AMD EPYC)."]}}